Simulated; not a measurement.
{"formula": "Rb2TbYO4", "space_group": "P-3m1", "property": "point defect", "of": {"defect": "V on Y's site"}, "method": {"name": "r²SCAN supercell at one k-point, searched from several starting structures in PBEsol, relaxed in VASP, given its energies by single points in our DFT code, corrected for its size, and set against HSE06's band edges", "program": "VASP 6.6.1 for the supercells' structures, with our DFT code for their energies, our DFT code for the band edges and the permittivity, and pydefect 0.10.1 for the correction", "known_error": "Twenty-nine levels of Ti to Cu, nearly all in tetrahedral semiconductors, were 0.2 eV from measured ones on average, but both in gaps of over 3.5 eV were 0.8 too high; formation energies were 0.5 eV off for Schottky and Frenkel pairs, nearly all in halides, and a like calculation of neutral oxygen vacancies was 0.8 eV off. All those tests but the oxygen vacancies' had VASP's energies for the supercells, and not our DFT code's. The cells weren't relaxed again in our DFT code, which would usually change the energies only slightly. A capture's relaxation and emission peak are more sensitive to that."}, "notes": ["Charges from +2 to −2 were calculated, in a supercell of 72 atoms whose images lie 10.5 Å apart. There, at one mean-value k-point, away from Γ, VASP relaxed 25 defect structures with PBEsol, and then, with r²SCAN, the best at each charge that the defect held. A relaxation stops, often at its first step in the second functional, once it is predicted to gain under 4 meV more in the first or 8 meV in the second, and that gain is counted. One that runs out of steps may have up to 50 meV left. The size correction (after Kumagai and Oba) uses a static permittivity of 9.9 to 15.9 by axis.", "Aligned by the mean electrostatic potential, HSE06's valence-band top lies 0.73 eV below r²SCAN's, and its conduction-band bottom 0.26 eV above r²SCAN's, whose gap is 4.32 eV with the supercell's settings. The 4f electrons of Tb are held in the core, so any band edge, level or trapping that they would bring is left out. Unless it is said below, a deep level stays put while those edges move, so its depth changes by that edge's shift.", "The competing phases have Tb only as trivalent, so a real phase with another valence could raise the defect's least cost.", "Where V has a partly filled d or f shell, its levels are less sure, since r²SCAN misplaces such a shell.", "The remaining notes are on the crystal's structure and ground state.", "Tb is calculated as trivalent, with its 4f electrons held in the core, so their moment and levels are left out. Its PAW file is pslibrary's, regenerated with an added f projector that was set by agreement with VASP.", "Tb's filled 4f level can really lie above the anions' bands, and narrow the gap greatly.", "The gap in r²SCAN is usually too narrow, unless a real 4f level lies inside it."], "caution": "Some of these results are doubtful; see the notes after them.", "structure": {"cell": {"a": 3.489, "c": 13.017}, "sites": [["Rb", "2d", "1/3", "2/3", 0.2505], ["Tb", "1a", 0, 0, 0], ["Y", "1b", 0, 0, 0.5], ["O", "2d", "1/3", "2/3", 0.5877], ["O", "2d", "1/3", "2/3", 0.9112]], "relaxed_in": "r²SCAN", "starting_structure": "a calculated one from the Open Quantum Materials Database"}, "values": {"host_band_gap_eV": 5.31, "stable_charges": [2, 1, 0, -1], "transition_levels": [{"charges": "+2/+1", "above_valence_band_eV": 2.24, "below_conduction_band_eV": 3.07}, {"charges": "+1/0", "above_valence_band_eV": 2.82, "below_conduction_band_eV": 2.48}, {"charges": "0/-1", "above_valence_band_eV": 3.91, "below_conduction_band_eV": 1.39}], "formation_energy_with_fermi_level_at_valence_band_top_eV": {"+2": -2.6, "+1": -0.36, "0": 2.46, "-1": 6.37}, "formation_energy_with_fermi_level_in_mid_gap_eV": 2.29, "growth_for_these_energies": {"favours_the_defect": "most", "chemical_potentials_from_elements_at_0_K_eV": {"V": -1.72, "Y": -3.28}, "in_equilibrium_with": ["elemental Rb", "solid RbYO₂ from the Materials Project", "solid Rb₃VO₄ from Alexandria", "solid Tb₁₁Y₅O₂₄ (structure by analogy)"]}, "unpaired_electrons": {"+2": 0, "+1": 1, "0": 2, "-1": 3}, "capture_of_a_carrier": {"charge_before": 0, "captures": "hole", "zero_phonon_line_eV": 2.82, "relaxation_energy_eV": 1.0, "mean_phonon_energy_meV": 55, "huang_rhys_factor": 18.1, "classical_barrier_to_nonradiative_capture_eV": 0.83, "emission_peak_if_radiative_eV": 1.82, "emission_width_at_300_K_eV": 0.62}}, "ground_state": {"method": "r²SCAN", "program": "our DFT code", "energy_above_hull_meV_per_atom": 0, "magnetic_order_without_4f_moments": "none"}, "notes_on_the_results": {"notes": ["The formation energies and levels are from single points in our DFT code with r²SCAN, at the same k-point, on the structures that VASP relaxed: the perfect cell's and the defect's at charges of +2, +1, 0, −1 and −2. The elements' energies are our DFT code's too, as the chemical potentials are. The structures, the spins, the orbitals that decide which states count and the relaxation that follows a capture are VASP's. So are r²SCAN's own gap and band edges above, and the energy by which the perfect crystal traps a carrier, which therefore compares only roughly with the energies here. Our DFT code holds the 4f electrons of Tb in the core too, with an f projector that was set by agreement with VASP.", "At a charge of +2, it has 5 O at 1.76 to 1.92 Å, where Y had 6 O at 2.32 Å (of which 1 O is now 3.00 Å away), and lies 0.4 Å off the site. At a charge of +1, with one unpaired electron and 94% of the atoms' spin on one V, it has 5 O at 1.81 to 2.02 Å, where Y had 6 O at 2.32 Å (of which 1 O is now 2.90 Å away), and lies 0.3 Å off the site. At a charge of 0, with two unpaired electrons and 96% of the atoms' spin on one V, it has 6 O at 2.11 to 2.28 Å, where Y had 6 O at 2.32 Å. At a charge of −1, with three unpaired electrons and 97% of the atoms' spin on one V, it has 6 O at 2.31 Å, where Y had 6 O at 2.32 Å.", "At a charge of 0 the defect can capture a hole from the valence-band top, which frees 2.82 eV. The atoms then move, by 4.5 amu^½ Å in mass-weighted distance, and give 1.00 eV to phonons, so the emission peaks at 1.82 eV. Of that relaxation, 0.35 eV is the correction for the cell's size, mostly for the ions' polarisation beyond it. The motion and its forces are only those within the cell. By the forces that set off that motion, the phonons' mean energy is 55 meV, and so the Huang–Rhys factor is 18. That makes the band 0.55 eV wide at half its height in the cold, and 0.62 eV at 300 K. The two states' parabolas cross 0.83 eV up, which is the classical barrier to capture without light. Any error in HSE06's gap passes into these energies. Stiff modes rule the phonons' mean energy, so the Huang–Rhys factor is a lower bound. This isn't the light of a transition within V's own d or f shells, which wasn't calculated. The hole is taken from its band's edge, though by this method it first traps itself in this crystal, by 0.50 eV, which would lower the zero-phonon line by as much. In our tests in GaN, this method's emission peaks were 0.15 to 0.9 eV too low.", "With the Fermi level at the valence-band top, the formation energy is 14.05 eV at a charge of −2. By these runs that charge is never stable, and in a larger cell the defect may not keep it.", "O₂ is taken as no richer than at 1000 K and 1 bar, and all else is at 0 K. With the Fermi level less than 1.30 eV above the valence-band top its energy is below zero, so it would form until it had pushed the Fermi level back.", "Only the nearest neighbours are listed, so longer bonds may be left out. HSE06 often makes so wide a gap too narrow, by a few tenths of an eV or, in the widest, by over 2 eV, so levels may lie further from one edge or both than is given, and one just inside the true gap may be missed. The edges' error also passes into the formation energies of charged states, and of those with a shallow or localised carrier."]}, "run_times": {"this_property": ["Our DFT code, r²SCAN single point (8 atoms, 98 k-points): 7 s on 4 vCPUs (Intel Xeon).", "Our DFT code, HSE06 single point with band energies (8 atoms, 54 k-points, bands at 2 k-points): 17 s on 16 vCPUs (AMD EPYC).", "Our DFT code, r²SCAN single point with band energies (8 atoms, 225 k-points, bands at 4 k-points): 11 s on 4 vCPUs (Intel Xeon).", "Our DFT code, r²SCAN DFPT Γ-point phonons, permittivity and Born charges with their ground state (8 atoms, 98 k-points, 128-point k-mesh for the field's response in a reduced basis, 576-point k-mesh for the sum of the electric susceptibility): 57 s on 16 vCPUs (AMD EPYC).", "pydefect, finite-size charge corrections, 26 runs: 2 to 3 s each on 4 vCPUs (AMD EPYC), summing to 58 s.", "Our DFT code, r²SCAN single point, 6 runs (72 atoms, 1 k-point): from 8 s to 37 s (spin-polarised, charged cell) on 16 vCPUs (Intel Xeon), summing to 2.2 min.", "Its runs, timed or not, include those on the perfect crystal, and any on an element, but not those behind its hull of competing phases."]}}